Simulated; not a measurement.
{"title": "First ligand exchange, on hydroxylated bixbyite In₂O₃(111), with 3.4 bridging OH per nm²: Sn(iPr)(NMe₂)₃ binds at O–H and loses NMe₂ as HNMe₂", "sort": "first ligand exchange", "process": "Steps of this sort occur in a precursor's half-cycle of atomic layer deposition. These molecules and this surface are one of many combinations that were calculated for comparison, and need not be a working process.", "equation": "O–H* + Sn(iPr)(NMe₂)₃ → O–Sn(iPr)(NMe₂)₂* + HNMe₂", "notation": "A star marks what is bound to the surface. iPr is isopropyl and NMe₂ is dimethylamido.", "surface": "hydroxylated bixbyite In₂O₃(111), with 3.4 bridging OH per nm²", "molecules": ["Sn(iPr)(NMe₂)₃, tris(dimethylamido)(isopropyl)tin", "HNMe₂, dimethylamine"], "series": [{"series": "on several surfaces: Sn(iPr)(NMe₂)₃ binds at X–H and loses NMe₂ as HNMe₂", "what_changes": "the surface", "here": "hydroxylated bixbyite In₂O₃(111), with 3.4 bridging OH per nm²"}, {"series": "on hydroxylated bixbyite In₂O₃(111), with 3.4 bridging OH per nm²: a precursor of Sn binds at O–H and loses NMe₂ as HNMe₂", "what_changes": "the rest of the precursor", "here": "Sn(iPr)(NMe₂)₃"}], "method": {"slab": "The slab was cut from the bulk crystal, with 3 trilayers, of which the lowest is held. Water was split on it, at places that were sought with the learned potential PET-MAD and ranked in r²SCAN+rVV10. Its back has the same ending, which is held too. The cell has r²SCAN+rVV10's own lattice constants. For this record DFT relaxed all but the 49 held atoms of the slab's 138 (In₄₈H₁₂O₇₈), in a periodic cell of 14.32 by 14.32 Å at 120° (1.78 nm²) that is 30 Å high.", "dft": "Plane-wave PAW DFT in our DFT code, with a cutoff of 540 eV (around which the plane waves fade out), the Γ point alone, Gaussian smearing of 0.01 eV and a dipole correction. Each gas is one molecule in a box, at the same cutoff. Structures were converged on r²SCAN+rVV10's own forces, to 0.03 eV/Å unless a doubt says otherwise, by our optimiser, in which a learned potential only chooses the next point. Each energy is then a single point with a search for lower electronic states, magnetic ones included. The values in HSE06-D3(BJ), rev-vdW-DF2 and RPBE are such single points on r²SCAN+rVV10's structures, and not those methods' own minima or saddles. RPBE has no dispersion term, so can put a state that dispersion binds, as it does a large adsorbed molecule, far too high.", "search": "Paths were searched with the potential PET-MAD (PET-MAD-S 1.6, learned from r²SCAN without spin), with D3(BJ) added. From 28 choices of reacting atoms it relaxed 224 poses with the bonds half made, tried to climb from 32 of them to saddles, and drove the bonds from 20 other starts, and found 36 paths, repeats included. The choices were of these sorts: at an OH bonded to two In, with that group's own hydrogen; at an OH bonded to three In, with that group's own hydrogen; at an OH bonded to three In, with the proton of a neighbour, an OH bonded to three In; at an OH bonded to three In, with the proton of a neighbour, an OH bonded to two In; at an OH bonded to two In, with the proton of a neighbour, an OH bonded to three In; at an O atom bonded to three In, with the proton of a neighbour, an OH bonded to two In; at an OH bonded to two In, with that group's own hydrogen, from a start that also touches an O atom bonded to four In; at an OH bonded to three In, with that group's own hydrogen, from a start that also touches an OH bonded to three In; and 2 more. A second learned potential made 192 further searches for saddles and relaxed 200 poses of the adsorbed gas. The path that is given began as the second potential's proposal. 6 of the lowest paths were then tried in DFT. The record gives one that runs downhill from the gas if there is one, and otherwise the lowest, preferring those without side reactions. Each saddle has a negative curvature in DFT, and was followed down on both sides. A lower path, or another reaction altogether, may exist. Any barrier between the gas and the path's start wasn't searched for in DFT.", "zero_point_terms": "They are harmonic, from the vibrations of 15 atoms at and around the reacting bonds, with all the others held. Each is for r²SCAN+rVV10's own states, and needn't suit a method whose value is between others. None is given for a value whose free molecule isn't wholly among those atoms.", "warnings": "The optimiser's points go through the program's interface for dynamics, which can warn of a trajectory's energy whenever the search jumps to an unrelated structure. A real change of electronic state at a given structure shows against its single point, and is then listed as a doubt."}, "known_errors": ["This sort of step missed our check against measurements. Against 4 measured apparent activation energies, of silanes with silica's OH and of water with Al–CH₃, with zero-point terms added, r²SCAN+rVV10 was off by 0.27 eV on average (31% of their mean size), and too low in 2. On the same structures the error was 0.26 eV (30%) in HSE06-D3(BJ), 0.28 eV (33%) in rev-vdW-DF2, 0.48 eV (56%) in RPBE. Of 5 differences over 0.3 eV between those cases, r²SCAN+rVV10 had the right sign in 3, and was off by 0.45 eV (55%) on average. One reference was measured in supercritical CO₂, and one is our slope through two measured rates. No barrier of a metal precursor, or on a nitride, was checked. As a rough test of energies, one molecule's ligand exchanges in r²SCAN+rVV10 released this share of a whole cycle's measured heat, which includes the film's condensation: 72% for Al₂O₃.", "In 97 random steps of this kind, searched with one potential, a second search with twice the tries found a path more than 0.1 eV lower, or one with no barrier, in 16, where barriers averaged 0.9 eV. Three slower ones hadn't ended, and neither search can find a mechanism that wasn't among its routes.", "On our structures, mostly of non-metals, VASP's single points repeated 133 of r²SCAN+rVV10's barriers to 0.008 eV on average (1% of their mean size), and 159 reaction energies to 0.012 eV (1%). A finer k-mesh moved such values by under 0.01 eV on average (under 1%), and by 0.17 eV at most.", "Energies are electronic ones, extrapolated to no smearing, with no zero-point, thermal or entropy terms and no spin–orbit coupling. They hold for this slab and coverage, and the slab's size wasn't varied for this case."], "doubts": ["Some of these results are doubtful; see the notes after them."], "reacting_bonds": {"site_and_mechanism": "at an OH bonded to two In, with the proton of a neighbour, an OH bonded to three In", "bonds_to_form": ["H134–N160", "Sn139–O130"], "bonds_to_break": ["O128–H134"], "bonds_free_to_break_or_stay": ["Sn139–N160"]}, "outcome": "One saddle was found on the path. The path's largest rise is from the path's start to the products apart.", "values": [{"quantity": "barrier", "definition": "The energy of the saddle less that of the path's start.", "eV": {"r²SCAN+rVV10": 0.04, "HSE06-D3(BJ)": 0.09, "rev-vdW-DF2": 0.01, "RPBE": 0.02}, "agreement": "The slab's 3 methods with dispersion span 0.08 eV.", "zero_point_term_to_add_eV": {"r²SCAN+rVV10": -0.08}}, {"quantity": "saddle's energy from the gas", "definition": "The energy of the saddle less that of the reactants apart. It's negative where the saddle lies below the gas's level.", "eV": {"r²SCAN+rVV10": -1.76, "HSE06-D3(BJ)": -1.67, "rev-vdW-DF2": -1.39, "RPBE": 0.74}, "agreement": "The slab's 3 methods with dispersion agree on the sign, and span 0.37 eV, or 21% of r²SCAN+rVV10's value. RPBE, without dispersion, has the opposite sign to r²SCAN+rVV10."}, {"quantity": "reverse barrier", "definition": "The energy of the saddle less that of the path's end.", "eV": {"r²SCAN+rVV10": 0.03, "HSE06-D3(BJ)": 0.02, "rev-vdW-DF2": 0.04, "RPBE": 0.04}, "agreement": "The slab's 3 methods with dispersion span 0.02 eV.", "zero_point_term_to_add_eV": {"r²SCAN+rVV10": -0.11}}, {"quantity": "largest rise", "definition": "Each method's own largest rise from one state to a later one, between the reactants and the products, among the states that it calculated. In r²SCAN+rVV10 it's from the path's start to the products apart.", "eV": {"r²SCAN+rVV10": 0.9, "HSE06-D3(BJ)": 0.79, "rev-vdW-DF2": 0.71, "RPBE": 0.74}, "agreement": "The slab's 3 methods with dispersion span 0.19 eV, or 21% of r²SCAN+rVV10's value."}, {"quantity": "adsorption energy", "definition": "The energy of the path's start less that of the reactants apart. It's negative where the gas binds. The value includes a change of the surface's own, in which In109–O130 parted. Only places near the reacting sites were searched.", "eV": {"r²SCAN+rVV10": -1.8, "HSE06-D3(BJ)": -1.77, "rev-vdW-DF2": -1.4, "RPBE": 0.72}, "agreement": "The slab's 3 methods with dispersion agree on the sign, and span 0.40 eV, or 22% of r²SCAN+rVV10's value. RPBE, without dispersion, has the opposite sign to r²SCAN+rVV10."}, {"quantity": "reaction energy", "definition": "The energy of the products apart less that of the reactants apart. It's negative where the step releases energy. The surface after was relaxed from this path's end, and may not be in its lowest form.", "eV": {"r²SCAN+rVV10": -0.9, "HSE06-D3(BJ)": -0.97, "rev-vdW-DF2": -0.72, "RPBE": 0.4}, "agreement": "The slab's 3 methods with dispersion agree on the sign, and span 0.25 eV, or 28% of r²SCAN+rVV10's value. RPBE, without dispersion, has the opposite sign to r²SCAN+rVV10."}, {"quantity": "reaction energy to the lowest product found", "definition": "The same equation's energy, to the lowest product of a separate search over sites and conformers, which a learned potential proposed and DFT relaxed. No path to that product was calculated. This case's series take this value. Its route or site, before it relaxed: at an OH bonded to two In, with that group's own hydrogen. In it O130 is bonded to Sn139 and In115; Sn139 is bonded to O130, N169, N160 and C141.", "eV": {"r²SCAN+rVV10": -2.04, "HSE06-D3(BJ)": -2.07, "rev-vdW-DF2": -1.59, "RPBE": -0.03}, "agreement": "The slab's 3 methods with dispersion agree on the sign, and span 0.48 eV, or 24% of r²SCAN+rVV10's value."}, {"quantity": "reaction energy before anything leaves", "definition": "The energy of the path's end less that of the reactants apart.", "eV": {"r²SCAN+rVV10": -1.79, "HSE06-D3(BJ)": -1.69, "rev-vdW-DF2": -1.43, "RPBE": 0.7}, "agreement": "The slab's 3 methods with dispersion agree on the sign, and span 0.36 eV, or 20% of r²SCAN+rVV10's value. RPBE, without dispersion, has the opposite sign to r²SCAN+rVV10."}, {"quantity": "desorption energy of what leaves", "definition": "The energy of the products apart less that of the path's end. It includes the surface's relaxation afterwards, and no barrier to it was searched for.", "eV": {"r²SCAN+rVV10": 0.89, "HSE06-D3(BJ)": 0.72, "rev-vdW-DF2": 0.71, "RPBE": -0.3}, "agreement": "The slab's 3 methods with dispersion agree on the sign, and span 0.18 eV, or 20% of r²SCAN+rVV10's value. RPBE, without dispersion, has the opposite sign to r²SCAN+rVV10."}], "notes": ["No rate is given, since the barrier or the vibrations that were calculated don't support one."], "states": {"about": "All of these are r²SCAN+rVV10's, unless a key names another method. An atom's number is its place in the cell, and a bonded neighbour is any atom within about 1.3 times the sum of the covalent radii, which at a saddle can be a mere contact. Energies count from the surface before the step, with any arriving gas far away. An imaginary wavenumber is from DFT's curvature along a direction that the optimiser's model gave, so its size is a lower limit. Stiff vibrations are the harmonic ones above 1300 cm⁻¹, of the atoms around the reacting bonds alone. A slab's gap and edges are those of the whole thin slab at its k-points, surface states and underside included, so they aren't the material's own. Where a molecule has no bound empty level, its LUMO is a state of its box. The dipole is the whole cell's, and is positive where its positive end is on top.", "in_order": [{"state": "the surface before the step", "is": "a minimum", "lengths_Å": {"O128–H134": 0.96}, "stiff_vibrations_per_cm": [3813, 3833], "bonded_neighbours_Å": {"O128": "H134 0.96, In108 2.28, In115 2.31, In105 2.43", "O130": "H138 0.96, In115 2.25, In109 2.29", "H134": "O128 0.96"}, "bader_charges_e": {"O128": -1.26, "O130": -1.25, "H134": 0.57}, "gap_eV": {"r²SCAN+rVV10": 1.77, "HSE06-D3(BJ)": 2.74}, "band_edges_from_the_vacuum_eV": {"r²SCAN+rVV10": {"highest_filled": -5.77, "lowest_empty": -4.0}, "HSE06-D3(BJ)": {"highest_filled": -6.43, "lowest_empty": -3.69}}, "dipole_e_Å": 0.02}, {"state": "the arriving gas", "is": "a molecule of SnC₉H₂₅N₃", "lengths_Å": {"Sn139–N160": 2.04}, "bonded_neighbours_Å": {"Sn139": "N151 2.03, N169 2.04, N160 2.04, C141 2.17", "N160": "C161 1.45, C159 1.45, Sn139 2.04"}, "bader_charges_e": {"Sn139": 1.97, "N160": -1.23}, "homo_lumo_gap_eV": {"r²SCAN+rVV10": 3.98, "HSE06-D3(BJ)": 4.62}}, {"state": "the path's start", "is": "a minimum", "energy_eV": -1.8, "lengths_Å": {"H134–N160": 1.58, "Sn139–O130": 2.28, "O128–H134": 1.04, "Sn139–N160": 2.11}, "stiff_vibrations_per_cm": [2413, 3766], "bonded_neighbours_Å": {"O128": "H134 1.04, In108 2.21, In115 2.26, In105 2.34", "O130": "H138 0.97, In115 2.22, Sn139 2.28", "H134": "O128 1.04", "Sn139": "N169 2.10, N160 2.11, N151 2.20, C141 2.21, O130 2.28", "N160": "C161 1.46, C159 1.46, Sn139 2.11"}, "bader_charges_e": {"O128": -1.31, "O130": -1.25, "H134": 0.6, "Sn139": 2.03, "N160": -1.2, "sum over the atoms from the gas": 0.11}, "gap_eV": {"r²SCAN+rVV10": 0.6, "HSE06-D3(BJ)": 1.49}, "dipole_e_Å": 0.07, "other_bonds_since_the_reactants": "In104–N151 formed, and In109–O130 parted"}, {"state": "the saddle", "is": "a saddle", "energy_eV": -1.76, "lengths_Å": {"H134–N160": 1.26, "Sn139–O130": 2.23, "O128–H134": 1.22, "Sn139–N160": 2.16}, "angles_deg": {"O128–H134–N160": 175, "Sn139–N160–H134": 113, "N160–Sn139–O130": 84}, "imaginary_wavenumber_per_cm": 478, "stiff_vibrations_per_cm": [1513, 1549, 3770], "bonded_neighbours_Å": {"O128": "H134 1.22, In108 2.17, In115 2.23, In105 2.28", "O130": "H138 0.96, Sn139 2.23, In115 2.23", "H134": "O128 1.22, N160 1.26", "Sn139": "N169 2.10, N160 2.16, N151 2.19, C141 2.21, O130 2.23", "N160": "H134 1.26, C159 1.47, C161 1.47, Sn139 2.16"}, "bader_charges_e": {"O128": -1.29, "O130": -1.25, "H134": 0.56, "Sn139": 2.04, "N160": -1.19}, "gap_eV": {"r²SCAN+rVV10": 0.86, "HSE06-D3(BJ)": 1.77}, "dipole_e_Å": 0.28, "other_bonds_since_the_reactants": "In104–N151 formed, and In109–O130 parted"}, {"state": "the path's end", "is": "a minimum", "energy_eV": -1.79, "lengths_Å": {"H134–N160": 1.1, "Sn139–O130": 2.21, "O128–H134": 1.48, "Sn139–N160": 2.2}, "stiff_vibrations_per_cm": [1393, 1592, 2165, 3769], "bonded_neighbours_Å": {"O128": "In108 2.15, In115 2.21, In105 2.25", "O130": "H138 0.97, Sn139 2.21, In115 2.26", "H134": "N160 1.10", "Sn139": "N169 2.10, N151 2.17, N160 2.20, O130 2.21, C141 2.21", "N160": "H134 1.10, C161 1.48, C159 1.48, Sn139 2.20"}, "bader_charges_e": {"O128": -1.29, "O130": -1.25, "H134": 0.53, "Sn139": 2.04, "N160": -1.18}, "gap_eV": {"r²SCAN+rVV10": 1.08, "HSE06-D3(BJ)": 2.0}, "dipole_e_Å": 0.48, "other_bonds_since_the_reactants": "In104–N151 formed, and In109–O130 parted"}, {"state": "the surface after the step", "is": "a minimum", "lengths_Å": {"Sn139–O130": 2.02}, "stiff_vibrations_per_cm": [3722], "bonded_neighbours_Å": {"O128": "In108 2.11, In115 2.16, In105 2.20", "O130": "H138 0.97, Sn139 2.02, In115 2.34", "Sn139": "O130 2.02, N169 2.02, N151 2.12, C141 2.18"}, "bader_charges_e": {"O128": -1.26, "O130": -1.25, "Sn139": 1.96}, "gap_eV": {"r²SCAN+rVV10": 1.59, "HSE06-D3(BJ)": 2.52}, "band_edges_from_the_vacuum_eV": {"r²SCAN+rVV10": {"highest_filled": -4.99, "lowest_empty": -3.4}, "HSE06-D3(BJ)": {"highest_filled": -5.63, "lowest_empty": -3.11}}, "dipole_e_Å": 0.58, "other_bonds_since_the_reactants": "In104–N151 formed, and In109–O130 parted"}, {"state": "the leaving gas", "is": "a molecule of C₂H₇N", "lengths_Å": {"H134–N160": 1.01}, "stiff_vibrations_per_cm": [1478, 3514], "bonded_neighbours_Å": {"H134": "N160 1.01", "N160": "H134 1.01, C161 1.45, C159 1.45"}, "bader_charges_e": {"H134": 0.34, "N160": -1.03}, "homo_lumo_gap_eV": {"r²SCAN+rVV10": 5.15, "HSE06-D3(BJ)": 5.6}}]}, "structures": {"about": "Positions in Å of the reacting groups and the atoms that hold them, with the vacuum along +z. The slab is periodic in its plane, so two bonded atoms may be printed a cell apart. The minima and saddles are r²SCAN+rVV10's.", "the path's start": "In104 2.08 9.12 14.16; In105 5.38 9.43 14.10; In108 7.15 12.38 14.24; In115 3.76 12.56 14.38; O128 5.48 11.42 15.31; O130 2.39 11.92 16.01; H134 5.14 11.20 16.27; H138 2.17 12.78 16.40; Sn139 2.52 10.60 17.86; C140 0.23 12.70 18.43; C141 1.69 12.43 18.78; C142 1.95 12.55 20.28; H143 -0.45 11.97 18.88; H144 -0.07 13.69 18.81; H145 0.03 12.71 17.35; H146 2.30 13.20 18.29; H147 1.35 11.84 20.85; H148 1.68 13.56 20.61; H149 2.99 12.38 20.53; C150 1.81 7.81 16.98; N151 1.55 9.18 16.49; C152 0.11 9.42 16.67; H153 1.44 7.67 18.00; H154 1.32 7.08 16.33; H155 2.88 7.60 16.96; H156 -0.20 9.29 17.72; H157 -0.18 10.42 16.34; H158 -0.47 8.68 16.09; C159 5.44 9.49 17.76; N160 4.62 10.70 17.67; C161 5.17 11.75 18.53; H162 5.61 9.17 18.80; H163 6.42 9.68 17.31; H164 4.99 8.67 17.20; H165 4.62 12.68 18.41; H166 6.21 11.94 18.25; H167 5.17 11.47 19.60; C168 3.10 8.23 19.95; N169 2.33 9.38 19.57; C170 1.04 9.34 20.21; H171 2.56 7.28 19.81; H172 3.36 8.27 21.03; H173 4.03 8.15 19.39; H174 0.40 10.17 19.89; H175 0.48 8.41 19.99; H176 1.13 9.39 21.30", "the saddle": "In104 2.08 9.12 14.14; In105 5.39 9.45 14.11; In108 7.13 12.36 14.24; In115 3.79 12.55 14.38; O128 5.48 11.41 15.28; O130 2.48 11.91 16.08; H134 5.07 11.13 16.40; H138 2.22 12.76 16.45; Sn139 2.62 10.55 17.84; C140 0.27 12.51 18.63; C141 1.77 12.30 18.89; C142 2.11 12.41 20.37; H143 -0.33 11.72 19.08; H144 -0.05 13.46 19.06; H145 0.02 12.55 17.56; H146 2.31 13.11 18.38; H147 1.57 11.68 20.97; H148 1.82 13.40 20.73; H149 3.17 12.27 20.56; C150 1.80 7.80 16.96; N151 1.57 9.18 16.49; C152 0.14 9.47 16.70; H153 1.43 7.65 17.98; H154 1.27 7.10 16.30; H155 2.86 7.56 16.91; H156 -0.16 9.35 17.75; H157 -0.12 10.47 16.37; H158 -0.47 8.74 16.14; C159 5.67 9.70 17.86; N160 4.75 10.82 17.58; C161 5.18 12.01 18.32; H162 5.71 9.48 18.93; H163 6.67 9.98 17.51; H164 5.37 8.82 17.30; H165 4.57 12.87 18.05; H166 6.22 12.24 18.04; H167 5.14 11.86 19.40; C168 3.46 8.03 19.69; N169 2.69 9.24 19.48; C170 1.47 9.16 20.24; H171 2.84 7.12 19.57; H172 3.87 8.00 20.71; H173 4.29 7.94 18.99; H174 0.80 10.00 20.03; H175 0.90 8.23 20.03; H176 1.67 9.16 21.33", "the path's end": "In104 2.07 9.11 14.13; In105 5.39 9.47 14.13; In108 7.12 12.35 14.25; In115 3.81 12.54 14.39; O128 5.48 11.41 15.27; O130 2.48 11.88 16.09; H134 4.90 11.06 16.58; H138 2.20 12.73 16.43; Sn139 2.49 10.53 17.83; C140 0.17 12.53 18.51; C141 1.64 12.30 18.85; C142 1.90 12.41 20.34; H143 -0.48 11.76 18.94; H144 -0.16 13.49 18.93; H145 -0.03 12.57 17.44; H146 2.22 13.09 18.36; H147 1.28 11.75 20.93; H148 1.68 13.44 20.67; H149 2.94 12.20 20.61; C150 1.75 7.77 16.95; N151 1.50 9.14 16.49; C152 0.05 9.40 16.67; H153 1.37 7.61 17.97; H154 1.24 7.06 16.29; H155 2.81 7.55 16.92; H156 -0.25 9.27 17.72; H157 -0.22 10.40 16.35; H158 -0.53 8.67 16.09; C159 5.57 9.61 17.83; N160 4.66 10.75 17.61; C161 5.10 11.90 18.42; H162 5.62 9.35 18.88; H163 6.56 9.88 17.46; H164 5.24 8.75 17.24; H165 4.52 12.79 18.15; H166 6.16 12.11 18.20; H167 4.99 11.69 19.48; C168 3.34 8.03 19.72; N169 2.58 9.24 19.49; C170 1.35 9.17 20.25; H171 2.72 7.13 19.63; H172 3.77 8.02 20.74; H173 4.16 7.92 19.01; H174 0.68 10.01 20.01; H175 0.79 8.24 20.05; H176 1.54 9.20 21.33"}, "notes_on_the_results": {"doubts": ["This path's product lies 1.1 eV above the lowest that was found in r²SCAN+rVV10, so the rise to it is this path's alone, and the step's may be far lower."]}, "run_times": ["search for the step's paths with the learned potential PET-MAD and D3(BJ) (176 atoms): 9,792 s on 16 vCPUs (AMD EPYC).", "first guesses at the step's saddles with the learned potential PET-MAD and D3(BJ) (176 atoms): 987 s on 16 vCPUs (AMD EPYC).", "searches for saddles and their ends with a learned potential, and not DFT, 3 runs (176 atoms): 12 to 383 s each on one shared H100.", "turning groups about their bonds, with no energies: 4 s on 4 vCPUs (AMD EPYC).", "relaxations with a learned potential, and not DFT, 2 runs (166 to 176 atoms): 55 to 66 s each on one shared H100.", "checks of the proposed structures with the learned potential PET-MAD and D3(BJ), 2 runs (176 atoms): 63 to 618 s each on 8 vCPUs (AMD EPYC, Intel Xeon).", "r²SCAN+rVV10 relaxation in our DFT code, with the learned potential PET-MAD choosing the steps, 10 runs (138 to 176 atoms): 40 to 397 s each on 16 vCPUs (AMD EPYC, Intel Xeon).", "r²SCAN+rVV10 single point in our DFT code, with a search for lower electronic states, 13 runs (138 to 176 atoms): 116 to 469 s each on 16 vCPUs (AMD EPYC, Intel Xeon).", "r²SCAN+rVV10 relaxation of a molecule in our DFT code, with the learned potential PET-MAD choosing the steps (38 atoms): 47 s on 16 vCPUs (AMD EPYC).", "r²SCAN+rVV10 single point of a molecule in our DFT code, with a search for lower electronic states (38 atoms): 33 s on 16 vCPUs (AMD EPYC).", "r²SCAN+rVV10 search for saddles and their ends in our DFT code, with the learned potential PET-MAD choosing the steps (176 atoms): 2,927 s on 16 vCPUs (AMD EPYC).", "search for the lowest product with the learned potential PET-MAD and D3(BJ) (176 atoms): 655 s on 16 vCPUs (Intel Xeon).", "r²SCAN+rVV10 relaxation of a molecule in our DFT code, with the learned potential PET-MAD choosing the steps, 2 runs (10 atoms): 25 to 26 s each on 8 vCPUs (AMD EPYC).", "r²SCAN+rVV10 single point of a molecule in our DFT code, with a search for lower electronic states, 2 runs (10 atoms): 23 to 25 s each on 8 vCPUs (AMD EPYC).", "rev-vdW-DF2 single point in our DFT code, with a search for lower electronic states, 2 runs (138 to 166 atoms): 73 to 114 s each on 16 vCPUs (AMD EPYC).", "RPBE single point in our DFT code, with a search for lower electronic states, 2 runs (138 to 166 atoms): 52 to 128 s each on 16 vCPUs (AMD EPYC, Intel Xeon).", "HSE06-D3(BJ) single point in our DFT code, with a search for lower electronic states (166 atoms): 22 s on one H100.", "ωB97M-V single point in our DFT code, with a search for lower electronic states (166 atoms): 44 s on one H100.", "rev-vdW-DF2 single point of a molecule in our DFT code, with a search for lower electronic states (38 atoms): 78 s on 16 vCPUs (Intel Xeon).", "RPBE single point of a molecule in our DFT code, with a search for lower electronic states (38 atoms): 47 s on 16 vCPUs (Intel Xeon).", "HSE06-D3(BJ) single point of a molecule in our DFT code, with a search for lower electronic states (38 atoms): 170 s on 16 vCPUs (Intel Xeon).", "rev-vdW-DF2 single point of a molecule in our DFT code, with a search for lower electronic states (10 atoms): 25 s on 8 vCPUs (Intel Xeon).", "RPBE single point of a molecule in our DFT code, with a search for lower electronic states (10 atoms): 11 s on 8 vCPUs (Intel Xeon).", "HSE06-D3(BJ) single point of a molecule in our DFT code, with a search for lower electronic states (10 atoms): 29 s on 8 vCPUs (Intel Xeon).", "HSE06-D3(BJ) single point in our DFT code, with a search for lower electronic states (138 atoms): 16 s on one H200.", "rev-vdW-DF2 single points on 4 structures in our DFT code, with a search for lower electronic states (176 atoms): 302 s on 16 vCPUs (AMD EPYC).", "RPBE single points on 4 structures in our DFT code, with a search for lower electronic states (176 atoms): 345 s on 16 vCPUs (AMD EPYC).", "HSE06-D3(BJ) single points on 4 structures in our DFT code, with a search for lower electronic states (176 atoms): 82 s on one H100.", "r²SCAN+rVV10 force constants by finite differences in our DFT code, 6 runs (38 to 176 atoms): 451 to 3,446 s each on 16 vCPUs (AMD EPYC, Intel Xeon).", "r²SCAN+rVV10 force constants by finite differences in our DFT code (10 atoms): 99 s on 8 vCPUs (Intel Xeon)."]}